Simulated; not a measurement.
{"formula": "Cs2ZnGe3S8", "space_group": "P2_1/c", "property": "the gap in a hybrid whose share of exact exchange follows the crystal's screening", "method": {"name": "a dielectric-dependent hybrid, starting from the crystal as relaxed in r²SCAN+rVV10", "program": "dft", "run_in": "DD-r²SCANH with r²SCAN's spin–orbit coupling", "in_general": "DD-r²SCANH is r²SCAN with a share 1/ε∞ of exact exchange at every range. Elements beyond Ni bring spin–orbit coupling, except beside some lanthanides. Zero-point motion, narrowing wide gaps by up to 1 eV, is omitted. Allowing for both, over 39 solids (Riemelmoser et al., 2026, Nat. Commun. 17, 8323) its mean error was 0.1 eV for gaps under 4.5 eV and 0.4 above. HSE06 rivals it only below 2 eV. The DFT code gives the permittivity and the levels, and our own scripts find the band edges among them.", "caveats": ["This hybrid has no fitted number, but its authors chose r²SCAN as its base by agreement with measured band gaps, and this crystal may have been among those compared."]}, "caution": "Some of these results are doubtful; see the notes after them.", "structure": {"cell": {"a": 7.254, "b": 16.974, "c": 15.147, "beta": 125.58}, "sites": [["Cs", "4e", 0.1738, 0.0588, 0.3909], ["Cs", "4e", 0.2118, 0.6523, 0.4404], ["Zn", "4e", 0.1977, 0.1462, 0.7375], ["Ge", "4e", 0.3107, 0.6467, 0.7697], ["Ge", "4e", 0.4689, 0.0217, 0.1966], ["Ge", "4e", 0.4718, 0.6843, 0.207], ["S", "4e", 0.1984, 0.6453, 0.8757], ["S", "4e", 0.1578, 0.5433, 0.6508], ["S", "4e", 0.157, 0.7501, 0.1521], ["S", "4e", 0.3261, 0.0333, 0.8474], ["S", "4e", 0.317, 0.2358, 0.3357], ["S", "4e", 0.3515, 0.1417, 0.12], ["S", "4e", 0.3463, 0.5638, 0.1297], ["S", "4e", 0.32, 0.1483, 0.6264]], "relaxed_in": "r²SCAN+rVV10", "starting_structure": "a calculated one from the Open Quantum Materials Database"}, "values": {"band_gap_by_DD-r²SCANH_in_eV": 3.99, "excess_of_the_least_direct_gap_over_the_band_gap_by_DD-r²SCANH_in_eV": null, "electronic_permittivity_by_r²SCAN": 4.28}, "notes_on_the_results": {"notes": ["The DFT code calculated the crystal as relaxed in r²SCAN+rVV10, with no atom moved, in the dielectric-dependent hybrid DD-r²SCANH, which here is r²SCAN with 23.4% exact exchange at every range.", "That share is the inverse of the electronic permittivity, which by perturbation theory in r²SCAN is 4.28, the mean of the principal values 3.65, 4.41 and 4.78.", "Band gap in DD-r²SCANH, with r²SCAN's change from spin–orbit coupling: 3.99 eV. Without the coupling the band gap is 4.00 eV, indirect, from a point near k = (0.5, 0, −0.72) to Γ. The least direct gap is 4.07 eV, at Γ. Here k is in the reciprocal axes of the conventional cell.", "The hybrid's own run with the coupling didn't finish, so the change that the coupling makes is r²SCAN's. Where that change is large, the gap may be up to 0.2 eV too wide. Whether it is direct with the coupling isn't known."], "on_the_method": {"caveats": ["The hybrid's own run with the coupling didn't finish, so the change that the coupling makes is r²SCAN's. Where that change is large, the gap may be up to 0.2 eV too wide."]}}, "run_times": {"this_calculation": ["r²SCAN DFPT permittivity and Born charges with their ground state (56 atoms, 12 k-points, further k-points of its own for the field's response): 2.5 min on 16 vCPUs (Intel Xeon).", "r²SCAN-based global hybrid single point with band energies (56 atoms, 4 k-points, bands at 7 k-points): 58 min on 32 vCPUs (AMD EPYC).", "r²SCAN+SOC single point with band energies (56 atoms, 6 k-points, with a search for the band edges over many further k-points): 1.8 min on 16 vCPUs (AMD EPYC).", "The DFT code, check of an input that wasn't run, unfinished: 29 s on 32 vCPUs (AMD EPYC).", "r²SCAN single point, 2 runs (56 atoms): 27 s (8 k-points) and 47 s (36 k-points) on 16 vCPUs (Intel Xeon).", "r²SCAN single point with band energies, 3 runs (56 atoms, 8 k-points): from 26 s (bands at 17 k-points) to 2.3 min (bands at 34 k-points) on 16 vCPUs, summing to 3.4 min.", "Together these used 33 vCPU-hours."]}}